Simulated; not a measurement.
{"material": "amorphous SiO₂/largely crystalline HfO₂ with an oxide layer of 50% In and 50% La, at 10.9×10¹⁴ cations/cm²", "family": "thinner and thicker dipole layers between amorphous silica and largely crystalline hafnia", "design": {"dopant": "In", "codopant": "La", "share": 50, "cations": 12}, "added_cations_1e14_per_cm2": {"In": 5.44, "La": 5.44}, "method": "Learned potentials made this structure. NEP89 quenched the two films, and PET-MAD relaxed them, and then, with every mass set to 25 u, melted the middle of the stack at 5000 K, held it at 3200 K for 4.5 ps, cooled it to 1400 K in 9 ps and then to 100 K, and relaxed it. r²SCAN at 500 eV (PAW, Γ point, dipole correction) then relaxed it for up to 12 steps, towards 0.12 eV/Å. Atoms tagged 0 stayed where the potentials put them, and those tagged 2 moved as one body. The undoped stacks' and crystalline oxides' values were calculated beforehand in the DFT code, with the same PAW files. A threshold shift is the vacuum step of a blank, which is the same stack with a layer of HfO₂, less this stack's. The blank's layer has as many cations as this one. What HSE06 adds to the blank is taken from a blank with eight. No cell was tested for whether bonds still join the silica to the hafnia.", "check_against_measurements": "At this dose the method failed its check. With La, Al and Y, mean shifts from the blank were 0.37 V off, where predicting no shift gives 0.29, though the three came out in the measured order. From the stack with no layer, which wasn't the check's zero, they were 0.20 V off. The measured values were interpolated or scaled from other doses, and the other elements and quantities are unchecked at this one. No measured shift was compared for In. Measured with La alone, in other stacks: −55 mV for each 10¹⁴/cm² (Suarez-Segovia et al., IEEE Electron Device Letters), and −0.35 V from a cap of unknown dose (Sato et al., VLSI Symposium 2008).", "limits": "There is no silicon channel, gate metal or fixed charge, and the layer was put at the interface by hand. The potentials have no explicit long-range electrostatics. PET-MAD's energies favour large dipoles more than r²SCAN's do, so it probably exaggerates differences between layers. The slab's free faces can set its gap. The melt's height is fixed by an assumed volume for each oxide, which the added thickness mostly repeats.", "note": "This is one small glass. Its step scatters from glass to glass by 0.6 to 1.2 V, depending on the layer, so only the mean of many is a prediction. A state's shares are as the DFT code divides it among the atoms, and another division would give other shares.", "zero_of_the_shifts": "The blank only adds HfO₂ to HfO₂, which should shift nothing, yet its vacuum step lies 0.41 ± 0.05 V from that of the stack with no layer, for an unknown cause. So the zero of these shifts is unsure by about that much, and those from the blank were mostly more negative than the measured ones.", "threshold_shift_of_all_cells_V": {"mean": -0.712, "standard_error": 0.066, "cells": 126, "mean_from_the_stack_with_no_layer": -0.309}, "r2SCAN": {"vacuum_step_hafnia_less_silica_eV": -0.25, "slab_gap_eV": 2.577, "highest_filled_state_shares": {"O": 0.93, "Si": 0.0, "Hf": 0.04, "In": 0.01, "La": 0.02}, "lowest_empty_state_shares": {"O": 0.51, "Si": 0.03, "Hf": 0.02, "In": 0.43, "La": 0.02}, "threshold_shift_V": -1.218, "largest_force_left_eV_per_angstrom": 0.478, "dopants": {"In": {"effective_coordination_number": 4.53, "oxygen_bond_angstrom": 2.119, "share_of_its_oxygens_on_Si": 0.36, "share_of_its_oxygens_on_Hf": 0.68}, "La": {"effective_coordination_number": 5.59, "oxygen_bond_angstrom": 2.431, "share_of_its_oxygens_on_Si": 0.33, "share_of_its_oxygens_on_Hf": 0.67}}, "Si_O_Si_bridges": 41, "oxygens_on_one_Si": 14, "O_O_bonds": 0}, "structure_from_the_learned_potentials": {"cell_angstrom": [10.5, 10.5, 31.0], "elements": "O O Si O O O O O O O Si O O O Si Si O O Si Si O O Si Si O O Si O Si Si O Si Si Si Si Si O Si Si O Si O Si O O O O O Si O O O O O O Si O O O O O O O Si O O Si O O O O O O Hf Hf Hf O O O Hf O O O O O Hf O O O Hf Hf Hf O O O Hf O O O O O Hf O O O O O O O Hf O O O O Hf O Hf O O Hf Hf O O O Hf O O O O O Hf O Hf Hf Hf Hf O Hf O O O Hf O Hf O In O La O O In La O O O O O O O O O La In La O La O In In La O O In O", "tags": "101000101101001011110110100000111000111111111010111100001000001000010111221122212111221111121222212112122121221211111212211122222221111211122221111111111111111111111111111111", "positions_angstrom": [[8.481, 8.821, 10.258], [10.096, 2.97, 6.308], [1.156, 9.589, 11.499], [10.276, 7.886, 8.431], [8.275, 9.634, 7.788], [0.673, 5.413, 7.549], [8.5, 5.187, 10.466], [6.567, 9.819, 5.643], [1.086, 6.303, 9.993], [1.313, 0.293, 12.508], [7.968, 6.648, 6.657], [10.022, 4.735, 19.368], [10.433, 0.871, 7.852], [6.603, 4.826, 8.649], [6.288, 7.238, 12.376], [10.237, 1.318, 6.298], [7.366, 0.357, 16.174], [7.244, 2.899, 13.461], [7.124, 2.73, 11.856], [1.599, 5.047, 10.866], [8.426, 7.992, 5.801], [4.088, 10.485, 10.947], [8.945, 0.748, 16.304], [3.906, 7.888, 8.207], [2.114, 5.481, 12.304], [9.047, 0.356, 5.673], [1.273, 0.52, 8.683], [5.052, 3.951, 6.827], [8.095, 9.594, 6.175], [8.754, 8.41, 8.739], [6.317, 3.912, 11.108], [4.003, 8.906, 11.174], [3.144, 2.708, 9.926], [2.573, 0.771, 6.143], [4.541, 2.48, 7.278], [5.128, 10.182, 6.308], [2.484, 8.562, 11.772], [10.49, 5.493, 15.265], [8.822, 8.957, 11.847], [7.758, 7.931, 12.6], [6.883, 5.151, 10.223], [5.197, 8.466, 12.172], [4.561, 1.162, 11.963], [2.707, 4.263, 9.976], [3.62, 2.384, 11.459], [2.347, 10.496, 7.579], [6.376, 6.846, 16.972], [4.578, 6.407, 8.058], [9.407, 3.847, 10.306], [0.336, 3.975, 11.082], [6.258, 6.452, 10.957], [8.603, 2.653, 11.109], [7.896, 7.128, 8.226], [5.435, 1.147, 6.99], [3.135, 2.264, 6.482], [9.962, 4.317, 7.27], [8.558, 10.354, 12.549], [4.354, 2.448, 8.884], [2.32, 7.533, 7.968], [6.473, 6.124, 6.3], [8.878, 5.3, 6.547], [1.109, 0.936, 5.462], [4.143, 8.258, 9.74], [0.96, 6.769, 8.443], [9.624, 3.639, 8.717], [4.681, 8.892, 7.193], [5.628, 5.337, 7.45], [1.856, 1.843, 9.441], [3.78, 10.468, 5.384], [10.441, 8.559, 11.935], [4.547, 0.632, 13.474], [1.053, 9.951, 9.907], [5.78, 5.68, 23.606], [7.035, 2.178, 25.187], [8.248, 3.711, 20.288], [5.61, 2.232, 21.44], [8.503, 5.682, 23.792], [5.781, 2.179, 23.605], [5.743, 0.429, 25.562], [2.996, 3.221, 16.278], [5.741, 7.435, 25.561], [9.699, 2.187, 20.086], [1.962, 9.824, 17.385], [0.05, 6.947, 14.576], [0.488, 3.931, 25.553], [9.619, 7.431, 24.08], [0.185, 9.982, 19.668], [4.735, 7.401, 21.986], [4.387, 3.884, 21.998], [0.087, 9.271, 17.747], [4.847, 6.939, 15.472], [7.037, 9.177, 25.187], [3.132, 7.75, 14.744], [3.255, 2.181, 23.801], [5.783, 9.176, 23.604], [9.618, 3.93, 24.079], [0.489, 0.43, 25.554], [9.828, 0.403, 21.917], [8.505, 9.18, 23.793], [10.409, 7.447, 21.755], [9.113, 5.194, 16.191], [4.367, 7.433, 24.091], [7.57, 9.672, 21.148], [8.184, 7.429, 25.61], [2.93, 3.931, 25.613], [4.945, 9.731, 19.529], [5.742, 3.933, 25.562], [1.693, 3.992, 21.735], [8.182, 3.931, 25.606], [1.78, 9.179, 25.187], [9.674, 3.926, 21.953], [0.488, 7.43, 25.554], [1.729, 2.509, 19.689], [1.92, 0.608, 21.584], [6.144, 5.813, 21.428], [2.477, 8.728, 20.502], [0.685, 2.163, 21.52], [0.531, 5.675, 23.597], [7.238, 1.771, 20.251], [1.781, 5.678, 25.186], [7.036, 5.681, 25.187], [3.156, 4.284, 18.137], [4.815, 0.422, 21.969], [2.022, 5.891, 20.023], [9.618, 0.431, 24.081], [3.253, 9.183, 23.801], [2.929, 0.431, 25.616], [3.254, 5.682, 23.8], [0.528, 2.178, 23.599], [8.184, 0.429, 25.608], [4.369, 0.431, 24.092], [0.186, 7.308, 17.859], [5.741, 9.183, 21.358], [8.733, 0.292, 20.036], [0.887, 9.32, 21.496], [4.369, 3.933, 24.09], [8.074, 5.843, 20.752], [3.153, 3.978, 20.291], [4.371, 2.375, 19.905], [0.53, 9.176, 23.599], [8.501, 2.18, 23.793], [1.782, 2.18, 25.185], [2.927, 7.431, 25.614], [0.358, 5.519, 21.297], [9.869, 9.95, 15.984], [1.926, 6.127, 17.834], [1.174, 2.561, 16.681], [3.113, 10.39, 15.39], [9.251, 1.891, 15.17], [2.586, 2.352, 14.485], [5.286, 5.124, 17.908], [6.26, 9.18, 17.735], [6.175, 7.504, 19.986], [10.213, 4.364, 14.08], [6.847, 3.886, 21.678], [5.298, 9.036, 15.552], [4.506, 4.905, 15.923], [3.854, 1.516, 16.827], [5.866, 6.54, 13.753], [9.297, 1.216, 17.831], [4.769, 5.356, 19.964], [0.682, 2.293, 13.477], [3.848, 7.36, 19.878], [6.729, 10.361, 14.013], [7.192, 4.386, 18.608], [8.398, 6.51, 18.502], [3.804, 7.081, 17.746], [8.364, 3.749, 14.913], [1.733, 7.1, 13.448], [2.989, 0.481, 19.306], [8.496, 9.181, 18.513], [6.176, 1.411, 11.683], [0.14, 2.909, 18.32], [1.401, 5.187, 16.03]]}, "structure_after_r2SCAN": {"cell_angstrom": [10.5, 10.5, 31.0], "elements": "O O Si O O O O O O O Si O O O Si Si O O Si Si O O Si Si O O Si O Si Si O Si Si Si Si Si O Si Si O Si O Si O O O O O Si O O O O O O Si O O O O O O O Si O O Si O O O O O O Hf Hf Hf O O O Hf O O O O O Hf O O O Hf Hf Hf O O O Hf O O O O O Hf O O O O O O O Hf O O O O Hf O Hf O O Hf Hf O O O Hf O O O O O Hf O Hf Hf Hf Hf O Hf O O O Hf O Hf O In O La O O In La O O O O O O O O O La In La O La O In In La O O In O", "tags": "101000101101001011110110100000111000111111111010111100001000001000010111221122212111221111121222212112122121221211111212211122222221111211122221111111111111111111111111111111", "positions_angstrom": [[8.501, 8.818, 10.244], [10.096, 2.97, 6.308], [1.185, 9.808, 11.602], [10.276, 7.886, 8.431], [8.275, 9.634, 7.788], [0.673, 5.413, 7.549], [8.549, 5.238, 10.428], [6.567, 9.819, 5.643], [1.071, 6.336, 10.003], [1.406, 0.487, 12.638], [7.968, 6.648, 6.657], [10.426, 4.579, 18.827], [10.433, 0.871, 7.852], [6.603, 4.826, 8.649], [6.335, 7.321, 12.271], [10.237, 1.318, 6.298], [7.662, 0.368, 15.822], [7.118, 2.726, 13.396], [7.068, 2.76, 11.77], [1.595, 5.04, 10.806], [8.426, 7.992, 5.801], [4.072, 10.528, 10.716], [9.237, 0.783, 15.895], [3.906, 7.888, 8.207], [2.124, 5.411, 12.259], [9.047, 0.356, 5.673], [1.273, 0.52, 8.683], [5.052, 3.951, 6.827], [8.095, 9.594, 6.175], [8.754, 8.41, 8.739], [6.332, 4.063, 11.157], [4.001, 8.98, 11.124], [3.092, 2.761, 9.837], [2.573, 0.771, 6.143], [4.541, 2.48, 7.278], [5.128, 10.182, 6.308], [2.508, 8.728, 11.823], [10.256, 5.665, 14.893], [8.852, 9.054, 11.811], [7.776, 8.056, 12.589], [6.93, 5.229, 10.198], [5.234, 8.552, 12.085], [4.516, 1.205, 11.751], [2.699, 4.325, 9.856], [3.534, 2.422, 11.359], [2.347, 10.496, 7.579], [6.525, 6.922, 16.736], [4.578, 6.407, 8.058], [9.405, 3.86, 10.301], [0.359, 3.961, 11.016], [6.356, 6.605, 10.811], [8.544, 2.7, 11.049], [7.896, 7.128, 8.226], [5.435, 1.147, 6.99], [3.135, 2.264, 6.482], [9.962, 4.317, 7.27], [8.513, 10.499, 12.355], [4.354, 2.448, 8.884], [2.32, 7.533, 7.968], [6.473, 6.124, 6.3], [8.878, 5.3, 6.547], [1.109, 0.936, 5.462], [4.087, 8.204, 9.752], [0.96, 6.769, 8.443], [9.624, 3.639, 8.717], [4.681, 8.892, 7.193], [5.628, 5.337, 7.45], [1.819, 1.92, 9.317], [3.78, 10.468, 5.384], [10.469, 8.754, 11.959], [4.51, 0.586, 13.219], [1.068, 10.063, 9.979], [6.06, 5.519, 23.102], [7.315, 2.017, 24.683], [8.604, 3.567, 19.77], [5.926, 2.088, 20.915], [8.783, 5.521, 23.288], [6.06, 2.018, 23.101], [6.023, 0.268, 25.058], [3.655, 2.979, 15.964], [6.021, 7.274, 25.058], [10.04, 2.071, 19.583], [2.188, 9.752, 17.036], [-0.046, 7.147, 14.272], [0.768, 3.77, 25.05], [9.899, 7.269, 23.576], [0.435, 9.835, 19.208], [4.961, 7.2, 21.478], [4.709, 3.755, 21.472], [0.276, 9.256, 17.261], [4.951, 6.939, 15.313], [7.317, 9.016, 24.683], [3.186, 7.662, 14.569], [3.535, 2.02, 23.297], [6.063, 9.014, 23.1], [9.897, 3.769, 23.575], [0.769, 0.269, 25.05], [10.081, 0.279, 21.428], [8.785, 9.018, 23.289], [10.638, 7.288, 21.275], [8.924, 5.44, 15.856], [4.647, 7.272, 23.588], [7.798, 9.619, 20.62], [8.464, 7.267, 25.106], [3.209, 3.769, 25.11], [5.091, 9.257, 19.102], [6.021, 3.772, 25.058], [2.007, 3.833, 21.237], [8.462, 3.769, 25.102], [2.06, 9.018, 24.683], [10.004, 3.735, 21.464], [0.767, 7.269, 25.05], [2.061, 2.3, 19.225], [2.177, 0.423, 21.149], [6.456, 5.632, 20.968], [2.667, 8.544, 20.057], [0.985, 2.02, 21.043], [0.811, 5.513, 23.094], [7.531, 1.658, 19.683], [2.061, 5.517, 24.682], [7.316, 5.519, 24.683], [3.199, 4.144, 17.652], [5.108, 0.257, 21.406], [2.302, 5.773, 19.589], [9.898, 0.27, 23.577], [3.532, 9.022, 23.297], [3.208, 0.27, 25.112], [3.533, 5.521, 23.296], [0.808, 2.017, 23.095], [8.464, 0.268, 25.105], [4.649, 0.27, 23.589], [0.386, 7.298, 17.422], [6.04, 8.961, 20.926], [9.034, 0.211, 19.568], [1.104, 9.146, 21.018], [4.649, 3.772, 23.586], [8.49, 5.604, 20.334], [3.426, 3.836, 19.78], [4.704, 2.263, 19.356], [0.81, 9.014, 23.095], [8.781, 2.018, 23.289], [2.062, 2.019, 24.682], [3.207, 7.269, 25.111], [0.646, 5.369, 20.827], [10.215, 10.066, 15.447], [1.967, 5.908, 17.38], [1.648, 2.333, 16.087], [3.129, 10.164, 15.009], [9.44, 2.179, 15.084], [3.212, 2.837, 14.084], [5.768, 5.033, 17.533], [6.541, 9.247, 17.308], [6.694, 7.283, 19.699], [9.89, 4.576, 13.693], [7.168, 3.713, 21.148], [5.408, 8.944, 15.241], [5.084, 4.616, 15.656], [4.332, 1.182, 16.376], [5.909, 6.479, 13.552], [9.708, 1.016, 17.444], [5.041, 5.252, 19.447], [1.075, 2.739, 13.722], [4.053, 7.217, 19.376], [6.725, 10.513, 13.744], [7.589, 4.241, 18.111], [8.686, 6.528, 18.199], [3.871, 6.88, 17.236], [8.186, 3.835, 14.727], [1.728, 7.093, 13.308], [3.272, 0.256, 18.986], [8.748, 9.103, 18.014], [6.108, 1.485, 11.428], [0.596, 2.737, 17.777], [1.172, 5.182, 15.552]]}, "run_times": ["melt and quench of 2 cells with the learned potential PET-MAD, 64 runs (174 atoms): 2,218 to 4,965 s each on 4 vCPUs (AMD EPYC, Intel Xeon).", "r²SCAN relaxation, 128 runs (174 atoms): 149 to 1,180 s each on 16 vCPUs (AMD EPYC, Intel Xeon).", "HSE06 single point, 4 runs (174 atoms): 470 to 795 s each on 16 vCPUs (AMD EPYC, Intel Xeon)."]}